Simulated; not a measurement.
{"material": "Two layers of ZrSSe (S–Zr–Se from the bottom), parallel", "series": ["One layer on ZrSSe (S–Zr–Se from the bottom), parallel, on a common lattice: the upper layer changes", "ZrSSe (S–Zr–Se from the bottom) on one layer, parallel, on a common lattice: the lower layer changes"], "method": "Plane-wave PAW DFT in VASP, with static nuclei and a dipole correction, for a free-standing stack. It's relaxed in r²SCAN+rVV10 at 380 eV and 12×12 k-points, and again in each of rev-vdW-DF2, optB86b-vdW and LDA, on that method's own lattice. The lattice is the lone layer's. HSE06-D3(BJ) gives single points on the r²SCAN+rVV10 structures, at 350 eV and 9×9 k-points. Levels are generalised Kohn–Sham ones, on the mesh and the lines of symmetry, or for HSE06 on its mesh and at the main method's edges and valleys. Spin–orbit coupling is left out unless it's named, and starts with spin were tried in r²SCAN+rVV10. Each layer's type of structure is assumed, and it may never have been made in that form. The whole upper layer is shifted along the cell's long diagonal, and at each shift only its mean place in the plane is held. Each stacking keeps its symmetry, which in the hollows is threefold. Barriers and stresses are read from a Fourier series through those energies and slopes. Real bilayers switch by moving their walls, so the barrier gives no coercive field. The FFT grids are set by hand, so that compared runs share them, and VASP warns wherever one is under its accurate size.", "definitions": "In the eclipsed stacking the facing anions lie over each other, and the hollow ones are a third and two thirds of the cell's long diagonal from it. A stacking's letters are its planes' sites from the bottom, with capitals for the anions and a space between layers. Two layers are parallel if the sites run the same way from the first plane of each to its second. The binding energy is against the layers alone on the same lattice, per area of one interface, and a spacing is between the facing planes of atoms. The potential's step is the electrostatic potential in the vacuum above less that below, and so is positive where the dipole points up. An electron's vacuum level is that much higher below than above. The polarisation is the dipole per area, which is ε₀ times the step. The moved electrons are those that cross the middle of a gap as the layers are put together.", "known_errors": ["Against measurements, r²SCAN+rVV10's mean absolute error, as a share of their mean, is 16% for the steps of BN's and four dichalcogenides' parallel stacks of 2 to 6 layers (chiefly Wang et al., arXiv:2108.07659, and Cao et al., arXiv:2407.20303; 14 values, mostly too low; 18% in changes between like cases, with 13 of 16 the right way; mark met); 2.8% for a BN bilayer's steps up to 1.7 GPa (arXiv:2609.30491; 5 values, mostly too high; 13% in changes between like cases, with 10 of 10 the right way; mark met); 6% for the splittings at K between the layers of WSe₂ (2 values; 36% in changes between like cases, with 1 of 1 the right way; mark met); 7% for bilayers' shear modes (10 values, mostly too low; 29% in changes between like cases, with 4 of 4 the right way; mark met); 6% for their breathing modes (7 values, mostly too low; 48% in changes between like cases, with 5 of 5 the right way; mark met); 51% for a shear wall's width in WS₂ (Weston et al., arXiv:1911.12664, who don't define it; 1 value, too high; mark missed); 0.3% for hexagonal layers' lattice constants, against their bulk crystals' (11 values, mostly too high; 2.2% in changes between like cases, with 53 of 53 the right way; mark met); 1.6% for the distances between layers' middles, against their bulk crystals' (13 values, mostly too high; 3.4% in changes between like cases, with 67 of 67 the right way; mark met). The marks are our own, and were set beforehand.", "Barriers and binding energies weren't checked against measurements. In an early sample of these bilayers, the bridge's energy differs from the RPA's by 6% (40 cases, and 30% at worst) in r²SCAN+rVV10, and by 77% (40 cases, mostly above, and 124% at worst) in HSE06-D3(BJ). Neither the RPA nor HSE06-D3(BJ) has its own spacings, on which that energy depends steeply.", "The LDA has no long-range dispersion. Its binding energies in an early sample of bilayers differ from r²SCAN+rVV10's by 34% (144 cases, mostly below, and 50% at worst).", "In an early sample, Quantum ESPRESSO differs from VASP by 7% (47 cases, mostly below, and at worst −9.9 against +1.9 mV) in the step, and 11% (56 cases, mostly below, and 18% at worst) in the bridge's energy. Each such percentage is the sum of the differences' sizes over the sum of the values'. A later case can differ by more than the sample's worst.", "A Janus layer's own step differs between the codes through Quantum ESPRESSO's potentials, which were made for PBE. In one MoSSe layer its step is 11% under VASP's with PseudoDojo's and 5% over with SG15's, while harder potentials move VASP's by under 2%.", "Band edges and gaps weren't checked against measurements. These methods' gaps, HSE06's included, are usually under a free layer's quasiparticle gap."], "layers_from_the_bottom": [{"layer": "ZrSSe (S–Zr–Se from the bottom)", "structure": "octahedral (T)", "r²SCAN+rVV10": {"own_lattice_constant_A": 3.733, "strain_percent": 0.0, "size_of_its_own_step_V": 0.072}}], "symmetry": "The two hollow stackings aren't related by symmetry, so they can differ in energy, and their dipoles needn't be opposite.", "lattice_constant_A": {"r²SCAN+rVV10": 3.733, "rev-vdW-DF2": 3.713, "optB86b-vdW": 3.708, "LDA": 3.657}, "binding_energy_in_the_lower_hollow_meV_per_A2": {"r²SCAN+rVV10": 17.25, "LDA": 13.72}, "stackings": {"first hollow": {"sites": "AbC AbC", "spacing_A": {"r²SCAN+rVV10": 3.05, "rev-vdW-DF2": 2.95, "optB86b-vdW": 2.956, "LDA": 2.792}, "potential's_step_mV": {"r²SCAN+rVV10": -114.5, "rev-vdW-DF2": -54.4, "optB86b-vdW": -43.7, "LDA": -95.4, "HSE06-D3(BJ)": -96.1}, "upward_force_left_on_the_upper_layer_eV_per_A_per_cell": {"HSE06-D3(BJ)": -0.126}, "electrons_moved_up_1e12_per_cm2": {"r²SCAN+rVV10": [-0.28]}, "shear_mode_of_rigid_layers_per_cm": {"r²SCAN+rVV10": 18.1, "rev-vdW-DF2": 19.2, "optB86b-vdW": 19.1, "LDA": 20.9}, "breathing_mode_of_rigid_layers_per_cm": {"r²SCAN+rVV10": 35.0, "rev-vdW-DF2": 36.9, "optB86b-vdW": 36.5, "LDA": 41.2}, "gap_eV": {"r²SCAN+rVV10": 0.98, "rev-vdW-DF2": 0.566, "rev-vdW-DF2 with spin–orbit coupling": 0.452, "optB86b-vdW": 0.56, "LDA": 0.382, "HSE06": 1.391}, "valence_and_conduction_edges_against_the_vacuum_above_eV": {"r²SCAN+rVV10": [-6.26, -5.279], "rev-vdW-DF2": [-6.0, -5.434], "rev-vdW-DF2 with spin–orbit coupling": [-5.879, -5.427], "optB86b-vdW": [-5.953, -5.392], "LDA": [-5.925, -5.543], "HSE06": [-6.476, -5.084]}, "their_places": {"r²SCAN+rVV10": ["Γ, with 19% and 81% on the layers from the bottom", "M, with 74% and 26% on the layers from the bottom"], "rev-vdW-DF2 with spin–orbit coupling": ["Γ, with 36% and 64% on the layers from the bottom", "M, with 58% and 42% on the layers from the bottom"], "HSE06": ["Γ, with 24% and 76% on the layers from the bottom", "M, with 70% and 30% on the layers from the bottom"]}}, "second hollow": {"sites": "AbC BcA", "energy_over_the_first_hollow_meV_per_cell": {"r²SCAN+rVV10": 23.44, "optB86b-vdW": 30.49, "LDA": 44.72, "HSE06-D3(BJ)": 37.26}, "spacing_A": {"r²SCAN+rVV10": 3.191, "rev-vdW-DF2": 3.11, "optB86b-vdW": 3.12, "LDA": 2.995}, "potential's_step_mV": {"r²SCAN+rVV10": -165.9, "rev-vdW-DF2": -113.6, "optB86b-vdW": -98.9, "LDA": -175.3, "HSE06-D3(BJ)": -146.9}, "upward_force_left_on_the_upper_layer_eV_per_A_per_cell": {"HSE06-D3(BJ)": -0.117}, "electrons_moved_up_1e12_per_cm2": {"r²SCAN+rVV10": [0.8]}, "shear_mode_of_rigid_layers_per_cm": {"r²SCAN+rVV10": 11.5, "rev-vdW-DF2": 10.7, "optB86b-vdW": 10.8, "LDA": 8.4}, "breathing_mode_of_rigid_layers_per_cm": {"r²SCAN+rVV10": 32.7, "rev-vdW-DF2": 33.9, "optB86b-vdW": 33.4, "LDA": 34.6}, "gap_eV": {"r²SCAN+rVV10": 0.895, "rev-vdW-DF2": 0.481, "optB86b-vdW": 0.481, "LDA": 0.272, "HSE06": 1.299}, "valence_and_conduction_edges_against_the_vacuum_above_eV": {"r²SCAN+rVV10": [-6.262, -5.367], "rev-vdW-DF2": [-6.008, -5.527], "optB86b-vdW": [-5.961, -5.48], "LDA": [-5.936, -5.664], "HSE06": [-6.48, -5.181]}, "their_places": {"r²SCAN+rVV10": ["Γ, with 8% and 92% on the layers from the bottom", "M, with 70% and 30% on the layers from the bottom"], "rev-vdW-DF2 with spin–orbit coupling": ["Γ, with 15% and 85% on the layers from the bottom", "M, with 64% and 36% on the layers from the bottom"], "HSE06": ["Γ, with 10% and 90% on the layers from the bottom", "M, with 66% and 34% on the layers from the bottom"]}}, "bridge": {"sites": "midway between the hollows", "energy_over_the_first_hollow_meV_per_cell": {"r²SCAN+rVV10": 25.28, "LDA": 36.75, "HSE06-D3(BJ)": 40.42}, "spacing_A": {"r²SCAN+rVV10": 3.208, "LDA": 2.974}, "potential's_step_mV": {"r²SCAN+rVV10": -142.2, "LDA": -149.7, "HSE06-D3(BJ)": -121.8}, "upward_force_left_on_the_upper_layer_eV_per_A_per_cell": {"HSE06-D3(BJ)": -0.117}}, "eclipsed": {"sites": "AbC CaB", "energy_over_the_first_hollow_meV_per_cell": {"r²SCAN+rVV10": 78.66, "optB86b-vdW": 82.37, "LDA": 79.83, "HSE06-D3(BJ)": 127.13}, "spacing_A": {"r²SCAN+rVV10": 3.634, "rev-vdW-DF2": 3.522, "optB86b-vdW": 3.525, "LDA": 3.384}, "potential's_step_mV": {"r²SCAN+rVV10": -147.2, "rev-vdW-DF2": -109.8, "optB86b-vdW": -97.0, "LDA": -179.4, "HSE06-D3(BJ)": -121.6}, "upward_force_left_on_the_upper_layer_eV_per_A_per_cell": {"HSE06-D3(BJ)": -0.101}}}, "sliding_between_the_hollows": {"change_in_the_step_from_the_first_to_the_second_mV": {"r²SCAN+rVV10": -51.4, "rev-vdW-DF2": -59.2, "optB86b-vdW": -55.2, "LDA": -79.9, "HSE06-D3(BJ)": -50.8}, "half_the_change_in_polarisation_pC_per_m": {"r²SCAN+rVV10": 0.227, "rev-vdW-DF2": 0.262, "optB86b-vdW": 0.244, "LDA": 0.354, "HSE06-D3(BJ)": 0.225}, "methods_agree_on_that_change's_sign": "yes", "methods_agree_on_the_lower_hollow": "yes", "barrier_from_the_lower_hollow_meV_per_cell": {"r²SCAN+rVV10": 27.52, "LDA": 45.41}, "barrier_from_the_lower_hollow_meV_per_A2": {"r²SCAN+rVV10": 2.28, "LDA": 3.92}, "barrier_from_the_higher_hollow_meV_per_cell": {"r²SCAN+rVV10": 4.08, "LDA": 0.69}, "largest_shear_stress_out_of_the_lower_hollow_MPa": {"r²SCAN+rVV10": 432.0, "optB86b-vdW": 501.0, "LDA": 641.0}}, "r²SCAN+rVV10_along_the_long_diagonal": {"shift_from_the_eclipsed_stacking_A": [0.0, 1.078, 2.155, 2.694, 3.233, 3.772, 4.311, 5.388], "energy_meV_per_cell": [78.66, 50.38, 0.0, 11.84, 25.28, 26.86, 23.44, 54.24], "spacing_A": [3.634, 3.393, 3.05, 3.119, 3.208, 3.216, 3.191, 3.423], "potential's_step_mV": [-147.2, -141.7, -114.5, -125.7, -142.2, -157.8, -165.9, -149.2]}, "r²SCAN+rVV10_structure_in_the_first_hollow": {"cell_A": [[3.2329, -1.8665, 0.0], [3.2329, 1.8665, 0.0], [0.0, 0.0, 24.0]], "fractional_positions": {"S": "0.0000 0.0000 0.3111; 0.0000 0.0000 0.5635", "Zr": "0.3333 0.3333 0.3689; 0.3333 0.3333 0.6214", "Se": "0.6667 0.6667 0.4364; 0.6667 0.6667 0.6889"}}, "run_times": ["r²SCAN+rVV10 relaxation in VASP, 6 runs (3 to 6 atoms): 83 to 468 s each on 8 vCPUs (AMD EPYC, Intel Xeon).", "r²SCAN+rVV10 relaxation in VASP, 6 runs (6 atoms): 305 to 546 s each on 16 vCPUs (AMD EPYC, Intel Xeon).", "r²SCAN+rVV10 single point and bands in VASP, 2 runs (6 atoms): 106 to 120 s each on 16 vCPUs (AMD EPYC).", "r²SCAN+rVV10 single points in VASP, 2 runs (6 atoms): 362 to 493 s each on 8 vCPUs (AMD EPYC).", "rev-vdW-DF2 relaxation in VASP, 10 runs (3 to 6 atoms): 39 to 368 s each on 8 vCPUs (AMD EPYC, Intel Xeon).", "rev-vdW-DF2 single point and bands in VASP, 2 runs (6 atoms): 82 to 104 s each on 8 vCPUs (AMD EPYC).", "rev-vdW-DF2 single point and bands with spin–orbit coupling in VASP, 2 runs (6 atoms): 200 to 242 s each on 16 vCPUs (AMD EPYC, Intel Xeon).", "rev-vdW-DF2 single points in VASP, 2 runs (6 atoms): 223 to 235 s each on 8 vCPUs (AMD EPYC).", "optB86b-vdW relaxation in VASP, 10 runs (3 to 6 atoms): 27 to 332 s each on 8 vCPUs (AMD EPYC, Intel Xeon).", "optB86b-vdW single point and bands in VASP, 2 runs (6 atoms): 95 to 108 s each on 8 vCPUs (AMD EPYC, Intel Xeon).", "optB86b-vdW single points in VASP, 2 runs (6 atoms): 168 to 450 s each on 8 vCPUs (AMD EPYC).", "LDA relaxation in VASP, 10 runs (3 to 6 atoms): 19 to 474 s each on 8 vCPUs (AMD EPYC, Intel Xeon).", "LDA single point and bands in VASP, 2 runs (6 atoms): 91 to 97 s each on 8 vCPUs (AMD EPYC).", "LDA single points in VASP, 2 runs (6 atoms): 104 to 247 s each on 8 vCPUs (AMD EPYC).", "HSE06-D3(BJ) single point in VASP, 4 runs (6 atoms): 1,431 to 2,328 s each on 32 vCPUs (AMD EPYC).", "r²SCAN+rVV10 single points with spin in VASP, 2 runs (6 atoms): 444 to 514 s each on 8 vCPUs (AMD EPYC, Intel Xeon).", "r²SCAN+rVV10 single points of the layers, together and alone, in VASP, 2 runs (6 atoms): 108 to 197 s each on 8 vCPUs (AMD EPYC)."]}